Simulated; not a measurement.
{"formula": "Rh4ZnB3", "space_group": "Pmmm", "property": "plasma frequency and Fermi velocity", "method": {"name": "r²SCAN", "program": "The DFT code and BoltzTraP2 26.3.1", "known_error": "In our tests on 28 metals, its plasma frequencies missed the measured ones by 13% in the median and were mostly too high, most of all in the magnets Fe and FeSn, at 1.7 and 2.6 times the measured."}, "notes": ["BoltzTraP2 interpolated the bands from 572 irreducible k-points. The sums over the Fermi surface are at 300 K, without spin–orbit coupling. The plasma frequency is Drude's, unscreened. All electrons are taken to have one mean free path λ, which isn't calculated. Correlations that make electrons heavier are left out."], "structure": {"cell": {"a": 2.78, "b": 2.818, "c": 22.712}, "sites": [["Rh", "2q", 0, 0, 0.3076], ["Rh", "2r", 0, 0.5, 0.4183], ["Rh", "2s", 0.5, 0, 0.196], ["Rh", "2t", 0.5, 0.5, 0.0833], ["Zn", "1a", 0, 0, 0], ["Zn", "1d", 0.5, 0, 0.5], ["B", "2q", 0, 0, 0.1207], ["B", "2r", 0, 0.5, 0.2399], ["B", "2s", 0.5, 0, 0.3778]], "relaxed_in": "r²SCAN", "starting_structure": "a calculated one, made by putting other elements into a structure from the Materials Project or the Crystallography Open Database and relaxing it with the learned potential PET-OMat"}, "values": {"plasma_frequency_eV": 4.8, "rms_fermi_velocity_1e5_m_per_s": 6.01, "resistivity_times_mean_free_path_1e-16_ohm_m2": 13.5, "lowest_plasma_frequency_eV": 3.56, "highest_plasma_frequency_eV": 5.65, "resistivity_times_mean_free_path_along_best_axis_1e-16_ohm_m2": 9.6, "resistivity_times_mean_free_path_along_worst_axis_1e-16_ohm_m2": 28.7}, "ground_state": {"method": "r²SCAN", "program": "dft", "energy_above_hull_meV_per_atom": 47, "magnetic_order": "none"}, "notes_on_the_results": {"notes": ["The plasma frequency is 5.65 eV along b, 4.96 along a and 3.56 along c, with a root mean square of 4.80. On their own k-mesh, these sums have 0.27 states per eV and atom at the Fermi level.", "The resistivity times λ is 9.60 × 10⁻¹⁶ Ω m² along b, 12.1 along a and 28.7 along c, with a harmonic mean of 13.5."]}, "run_times": {"this_property": ["r²SCAN single point with band energies, 5 runs (16 atoms, 242 k-points): from 12 s (bands at 234 k-points) to 35 s (bands at 113 k-points) on 16 vCPUs, summing to 2.0 min.", "BoltzTraP2, band interpolation and Boltzmann transport, 3 runs (16 atoms): from 5 s (15 bands, 113 irreducible k-points) to 8 s (15 bands, 572 irreducible k-points) on 4 vCPUs (AMD EPYC), summing to 19 s.", "Together these used 33 vCPU-minutes."]}}